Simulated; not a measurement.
{"formula": "Nb7S12", "space_group": "C2/m", "property": "band gap", "method": {"name": "HSE06, without phonons or spin–orbit coupling", "program": "dft", "known_error": "In our tests HSE06 left no gap in two magnets that are measured to have one of about 1 eV or more."}, "notes": ["The calculation keeps the crystal's symmetry, so it could miss a gap that needs orbitals or charges to order, or atoms to pair.", "Spin–orbit coupling, which is left out, can open a gap in a partly filled 4d or 5d shell.", "An atomic sphere holds only a third to three quarters of a 4d or 5d ion's spin.", "The remaining notes are on the crystal's structure and ground state.", "r²SCAN+rVV10 can give a metal moments that are too large, or that the real one lacks, and can choose the wrong order."], "caution": "The crystal's structure or ground state is in some doubt; see the notes after the results.", "values": {"band_gap_eV": 0.0, "sizes_of_the_largest_moments_within_atomic_spheres_μB": {"Nb": 0.82}}, "structure": {"cell": {"a": 5.77, "b": 9.993, "c": 12.564, "beta": 98.79}, "sites": [["Nb", "2a", 0, 0, 0], ["Nb", "4i", 0.0848, 0, 0.255], ["Nb", "8j", 0.0845, 0.3333, 0.2535], ["S", "4i", 0.2082, 0, 0.6215], ["S", "4i", 0.2923, 0, 0.8744], ["S", "8j", 0.209, 0.167, 0.1256], ["S", "8j", 0.2067, 0.3329, 0.6216]], "relaxed_in": "r²SCAN+rVV10", "starting_structure": "a guess, made by putting other elements into another crystal's structure, and relaxing or resizing it with learned potentials"}, "ground_state": {"method": "r²SCAN+rVV10", "program": "dft", "energy_above_hull_meV_per_atom": 18, "band_gap_eV": 0.0, "magnetic_order": "antiferromagnetic", "kind_of_order_is_decided_in_this_method": false}, "notes_on_the_results": {"notes": ["The remaining notes are on the crystal's structure and ground state.", "The magnetic order is undecided, since the lowest states are too close to rank with confidence."]}, "run_times": {"this_property": ["HSE06 single point with band energies, 2 runs (38 atoms, 21 k-points, bands at 8 k-points, spin-polarised): 22 to 28 min each on 32 vCPUs (AMD EPYC).", "PBEsol+U single point, 4 runs (38 atoms, 9 k-points, spin-polarised): 17 to 33 s each on 4 vCPUs (AMD EPYC), summing to 89 s.", "PBEsol+U search for the lowest filling of the orbitals (38 atoms, 9 k-points, spin-polarised, light settings): 5.7 min on 4 vCPUs (AMD EPYC).", "Together these used 27 vCPU-hours."]}}